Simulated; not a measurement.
{"formula": "NiPd3Ge2", "space_group": "Ibam", "property": "orbital make-up of the electronic states", "method": {"name": "r²SCAN, with Löwdin's projections of the states", "program": "our DFT code", "known_error": "In our tests on 61 crystals, our DFT code and VASP agreed within 0.05 eV on a centre and 1 point on a share nine times in ten, but another choice of orbitals often changes a share by 10 to 60% of itself, and typically moves a centre by 0.1 eV, or by 0.3 for an early metal's d and 0.7 for a metal's p."}, "notes": ["Our DFT code projects the states on free atoms' orbitals, made orthogonal by Löwdin's method, and our own script averages over energy, so counts and shares are approximate.", "A shell's centre is the mean energy of the middle 80% of its filled states, over all its element's atoms, and its marks are the means around their 10% and 90% points. Its count includes its share of the bonds, so a formally empty shell has one too.", "Energies are from the Fermi level, and states are counted down to −12 eV, or −17 for Ge 4s and Ge 4p. A shell may have gaps between its marks, so its centre is a mean and needn't be a level. Weight in a distant band can pull a mark far out, and the centre too.", "Densities of states are of both spins, and are converged to about 5%, except beside narrow peaks and in dips. Those at the Fermi level are averaged over about 0.1 eV, so beside a steep edge they take in its tail.", "The rest of the states lies in shells that aren't named, such as most elements' outer s, or in no orbital, as between the atoms. Most metals' empty p shells aren't projected on, so their neighbours' counts and shares take in part of that weight."], "structure": {"cell": {"a": 5.246, "b": 12.617, "c": 5.263}, "sites": [["Ni", "4a", 0, 0, 0.25], ["Pd", "4b", 0.5, 0, 0.25], ["Pd", "8j", 0.2475, 0.1823, 0], ["Ge", "8j", 0.2291, 0.8745, 0]], "relaxed_in": "r²SCAN", "starting_structure": "a calculated one from the Alexandria database"}, "values": {"filled_shells": {"Ni 3d": {"electrons_per_atom": 8.9, "centre_eV": -2.29, "lower_mark_eV": -4.3, "upper_mark_eV": -1.3}, "Pd 4d": {"electrons_per_atom": 9.3, "centre_eV": -3.71, "lower_mark_eV": -5.8, "upper_mark_eV": -1.9}, "Ge 4s": {"electrons_per_atom": 1.5, "centre_eV": -9.71, "lower_mark_eV": -11.2, "upper_mark_eV": -2.9}, "Ge 4p": {"electrons_per_atom": 2.8, "centre_eV": -4.54, "lower_mark_eV": -6.5, "upper_mark_eV": -1.4}}, "states_at_the_fermi_level_per_eV_per_atom": 0.16, "mean_states_per_eV_per_atom_in_ranges_from_the_fermi_level": {"−1.5 to 0 eV": 0.39, "−0.3 to 0 eV": 0.11, "0 to 0.3 eV": 0.22, "0 to 1.5 eV": 0.42}, "shares_at_the_fermi_level_percent": {"Ge 4p": 36, "Pd 4d": 27, "Ni 3d": 23, "Ge 4s": 8, "the rest": 6}, "states_at_the_fermi_level_per_eV_per_atom_of_its_element": {"Ni 3d": 0.22, "Pd 4d": 0.087, "Ge 4s": 0.036, "Ge 4p": 0.17}}, "ground_state": {"method": "r²SCAN", "program": "our DFT code", "energy_above_hull_meV_per_atom": 38, "magnetic_order": "none"}, "notes_on_the_results": {"notes": ["Within 1.5 eV of the Fermi level the density of states, per eV and atom and averaged over about 0.1 eV, is highest (1.13) at the lower end of that range. Within 1.5 eV of the Fermi level it is lowest (0.11) at −0.20 eV."]}, "run_times": {"this_property": ["Our DFT code, r²SCAN single point with density of states (12 atoms, 8×8×8 k-mesh, 14×14×14 k-mesh for the density of states): 58 s on 16 vCPUs (Intel Xeon)."]}}